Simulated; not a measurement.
{"formula": "Ba3ZrF10", "space_group": "Cmcm", "property": "infrared spectrum", "method": {"name": "r²SCAN, from the harmonic vibrations at Γ and the Born charges", "program": "dft", "known_error": "In our tests of r²SCAN on 200 measured infrared and Raman lines of 41 crystals, half of the frequencies were within 1.6% and nine in ten within 7%, soft ones worst, but no intensity was compared with a measurement."}, "notes": ["By symmetry, the optical modes are 12Ag + 12B1g + 8B2g + 10B3g, seen in Raman spectra alone; 10B1u + 12B2u + 10B3u, seen in infrared spectra alone; and 7Au, seen in neither.", "Only a few kinds of bond are examined in naming a mode's motion, so it may also stretch others.", "The lines are at their harmonic, transverse frequencies. Stability away from Γ wasn't calculated. Intensities are areas, averaged over directions and for a mole of the formula as it's written. A relative one has the largest as 100, and is null where symmetry forbids the line. Brackets give the direction of the field that is absorbed. Only the main shares of the kinetic energy are given.", "The remaining notes are on the crystal's structure and ground state.", "The gap of a halide in r²SCAN is typically 25 to 35% too narrow, by our tests."], "structure": {"cell": {"a": 10.989, "b": 13.303, "c": 6.093}, "sites": [["Ba", "4c", 0, 0.1116, 0.25], ["Ba", "8g", 0.2139, 0.3882, 0.25], ["Zr", "4c", 0, 0.6795, 0.25], ["F", "8e", 0.1386, 0, 0], ["F", "8f", 0, 0.3979, 0.0404], ["F", "8g", 0.1628, 0.5955, 0.25], ["F", "16h", 0.1171, 0.2313, 0.5399]], "relaxed_in": "r²SCAN", "starting_structure": "a calculated one from the Materials Project"}, "values": {"infrared_active_lines": 32, "strongest_line_cm-1": 438, "its_intensity_km_per_mol": 543, "total_intensity_km_per_mol": 3778, "highest_polar_longitudinal_frequency_cm-1": 548, "lines": [{"frequency_cm-1": 39, "symmetry": "B2g", "relative_intensity": null, "raman_active": true, "kinetic_energy": "Ba 73%, F 27%"}, {"frequency_cm-1": 41, "symmetry": "B1u (∥ c)", "relative_intensity": 6, "raman_active": false, "kinetic_energy": "F 97%", "motion": "turns ZrF₈ groups"}, {"frequency_cm-1": 53, "symmetry": "B1g", "relative_intensity": null, "raman_active": true, "kinetic_energy": "Ba 86%"}, {"frequency_cm-1": 65, "symmetry": "Au", "relative_intensity": null, "raman_active": false, "kinetic_energy": "Ba 72%, F 28%"}, {"frequency_cm-1": 71, "symmetry": "B3u (∥ a)", "relative_intensity": 0, "raman_active": false, "kinetic_energy": "Ba 77%, F 16%"}, {"frequency_cm-1": 71, "symmetry": "B3g", "relative_intensity": null, "raman_active": true, "kinetic_energy": "Ba 47%, F 40%"}, {"frequency_cm-1": 82, "symmetry": "B1g", "relative_intensity": null, "raman_active": true, "kinetic_energy": "Ba 73%, F 24%"}, {"frequency_cm-1": 83, "symmetry": "Ag", "relative_intensity": null, "raman_active": true, "kinetic_energy": "Ba 66%, F 18%, Zr 16%"}, {"frequency_cm-1": 86, "symmetry": "B3g", "relative_intensity": null, "raman_active": true, "kinetic_energy": "Ba 49%, F 35%, Zr 16%"}, {"frequency_cm-1": 87, "symmetry": "B1u (∥ c)", "relative_intensity": 14, "raman_active": false, "kinetic_energy": "Ba 78%, F 17%"}, {"frequency_cm-1": 88, "symmetry": "B2u (∥ b)", "relative_intensity": 0, "raman_active": false, "kinetic_energy": "Ba 94%"}, {"frequency_cm-1": 91, "symmetry": "Ag", "relative_intensity": null, "raman_active": true, "kinetic_energy": "Ba 82%"}, {"frequency_cm-1": 94, "symmetry": "B1g", "relative_intensity": null, "raman_active": true, "kinetic_energy": "Ba 94%"}, {"frequency_cm-1": 104, "symmetry": "B3g", "relative_intensity": null, "raman_active": true, "kinetic_energy": "F 79%, Ba 17%", "motion": "turns ZrF₈ groups"}, {"frequency_cm-1": 105, "symmetry": "B2u (∥ b)", "relative_intensity": 31, "raman_active": false, "kinetic_energy": "Ba 42%, F 39%, Zr 20%"}, {"frequency_cm-1": 108, "symmetry": "Au", "relative_intensity": null, "raman_active": false, "kinetic_energy": "F 98%", "motion": "bends ZrF₈ groups"}, {"frequency_cm-1": 111, "symmetry": "B3u (∥ a)", "relative_intensity": 1, "raman_active": false, "kinetic_energy": "Ba 58%, F 41%"}, {"frequency_cm-1": 115, "symmetry": "B1u (∥ c)", "relative_intensity": 22, "raman_active": false, "kinetic_energy": "Ba 45%, F 42%"}, {"frequency_cm-1": 124, "symmetry": "Ag", "relative_intensity": null, "raman_active": true, "kinetic_energy": "Ba 57%, F 32%"}, {"frequency_cm-1": 129, "symmetry": "B3u (∥ a)", "relative_intensity": 24, "raman_active": false, "kinetic_energy": "F 61%, Ba 27%"}, {"frequency_cm-1": 130, "symmetry": "B2g", "relative_intensity": null, "raman_active": true, "kinetic_energy": "F 87%"}, {"frequency_cm-1": 133, "symmetry": "Au", "relative_intensity": null, "raman_active": false, "kinetic_energy": "F 78%, Ba 22%", "motion": "turns ZrF₈ groups"}, {"frequency_cm-1": 134, "symmetry": "B2g", "relative_intensity": null, "raman_active": true, "kinetic_energy": "F 93%"}, {"frequency_cm-1": 135, "symmetry": "B1g", "relative_intensity": null, "raman_active": true, "kinetic_energy": "F 51%, Ba 28%, Zr 21%"}, {"frequency_cm-1": 138, "symmetry": "B2u (∥ b)", "relative_intensity": 4, "raman_active": false, "kinetic_energy": "Ba 91%"}, {"frequency_cm-1": 142, "symmetry": "B1g", "relative_intensity": null, "raman_active": true, "kinetic_energy": "F 70%, Zr 23%"}, {"frequency_cm-1": 142, "symmetry": "B3g", "relative_intensity": null, "raman_active": true, "kinetic_energy": "Ba 81%, F 18%"}, {"frequency_cm-1": 144, "symmetry": "B2u (∥ b)", "relative_intensity": 4, "raman_active": false, "kinetic_energy": "F 93%", "motion": "bends ZrF₈ groups"}, {"frequency_cm-1": 151, "symmetry": "Ag", "relative_intensity": null, "raman_active": true, "kinetic_energy": "Ba 67%, F 26%"}, {"frequency_cm-1": 153, "symmetry": "B3u (∥ a)", "relative_intensity": 21, "raman_active": false, "kinetic_energy": "Ba 66%, F 30%"}, {"frequency_cm-1": 164, "symmetry": "Ag", "relative_intensity": null, "raman_active": true, "kinetic_energy": "F 80%, Ba 20%", "motion": "bends ZrF₈ groups"}, {"frequency_cm-1": 175, "symmetry": "B2g", "relative_intensity": null, "raman_active": true, "kinetic_energy": "F 93%"}, {"frequency_cm-1": 179, "symmetry": "B1u (∥ c)", "relative_intensity": 45, "raman_active": false, "kinetic_energy": "F 93%"}, {"frequency_cm-1": 207, "symmetry": "Au", "relative_intensity": null, "raman_active": false, "kinetic_energy": "F 97%", "motion": "bends ZrF₈ groups"}, {"frequency_cm-1": 215, "symmetry": "Au", "relative_intensity": null, "raman_active": false, "kinetic_energy": "F 99%"}, {"frequency_cm-1": 218, "symmetry": "B2g", "relative_intensity": null, "raman_active": true, "kinetic_energy": "F 100%", "motion": "bends ZrF₈ groups"}, {"frequency_cm-1": 221, "symmetry": "B3u (∥ a)", "relative_intensity": 52, "raman_active": false, "kinetic_energy": "F 92%"}, {"frequency_cm-1": 222, "symmetry": "B1u (∥ c)", "relative_intensity": 2, "raman_active": false, "kinetic_energy": "F 95%", "motion": "bends ZrF₈ groups"}, {"frequency_cm-1": 223, "symmetry": "B1g", "relative_intensity": null, "raman_active": true, "kinetic_energy": "F 92%"}, {"frequency_cm-1": 224, "symmetry": "B2u (∥ b)", "relative_intensity": 72, "raman_active": false, "kinetic_energy": "F 85%"}, {"frequency_cm-1": 230, "symmetry": "B2g", "relative_intensity": null, "raman_active": true, "kinetic_energy": "F 100%"}, {"frequency_cm-1": 233, "symmetry": "B1u (∥ c)", "relative_intensity": 18, "raman_active": false, "kinetic_energy": "F 94%"}, {"frequency_cm-1": 239, "symmetry": "B3u (∥ a)", "relative_intensity": 0, "raman_active": false, "kinetic_energy": "F 90%", "motion": "bends ZrF₈ groups"}, {"frequency_cm-1": 241, "symmetry": "B3g", "relative_intensity": null, "raman_active": true, "kinetic_energy": "F 97%"}, {"frequency_cm-1": 246, "symmetry": "B1g", "relative_intensity": null, "raman_active": true, "kinetic_energy": "F 98%", "motion": "bends ZrF₈ groups"}, {"frequency_cm-1": 255, "symmetry": "Ag", "relative_intensity": null, "raman_active": true, "kinetic_energy": "F 83%"}, {"frequency_cm-1": 258, "symmetry": "B3g", "relative_intensity": null, "raman_active": true, "kinetic_energy": "F 94%", "motion": "bends ZrF₈ groups"}, {"frequency_cm-1": 264, "symmetry": "B1g", "relative_intensity": null, "raman_active": true, "kinetic_energy": "F 97%"}, {"frequency_cm-1": 274, "symmetry": "B2u (∥ b)", "relative_intensity": 41, "raman_active": false, "kinetic_energy": "F 73%, Zr 27%"}, {"frequency_cm-1": 276, "symmetry": "Au", "relative_intensity": null, "raman_active": false, "kinetic_energy": "F 100%", "motion": "stretches Zr–F antisymmetrically"}, {"frequency_cm-1": 278, "symmetry": "B2u (∥ b)", "relative_intensity": 0, "raman_active": false, "kinetic_energy": "F 88%", "motion": "bends ZrF₈ groups"}, {"frequency_cm-1": 281, "symmetry": "B3g", "relative_intensity": null, "raman_active": true, "kinetic_energy": "F 96%", "motion": "bends ZrF₈ groups"}, {"frequency_cm-1": 282, "symmetry": "B1u (∥ c)", "relative_intensity": 13, "raman_active": false, "kinetic_energy": "F 98%", "motion": "bends ZrF₈ groups"}, {"frequency_cm-1": 288, "symmetry": "B2g", "relative_intensity": null, "raman_active": true, "kinetic_energy": "F 100%", "motion": "stretches Zr–F antisymmetrically"}, {"frequency_cm-1": 295, "symmetry": "B1u (∥ c)", "relative_intensity": 28, "raman_active": false, "kinetic_energy": "F 63%, Zr 36%", "motion": "bends ZrF₈ groups"}, {"frequency_cm-1": 295, "symmetry": "Ag", "relative_intensity": null, "raman_active": true, "kinetic_energy": "F 91%", "motion": "bends ZrF₈ groups"}, {"frequency_cm-1": 302, "symmetry": "B3u (∥ a)", "relative_intensity": 71, "raman_active": false, "kinetic_energy": "F 68%, Zr 31%", "motion": "bends ZrF₈ groups"}, {"frequency_cm-1": 302, "symmetry": "B2u (∥ b)", "relative_intensity": 8, "raman_active": false, "kinetic_energy": "F 100%", "motion": "bends ZrF₈ groups"}, {"frequency_cm-1": 304, "symmetry": "B3g", "relative_intensity": null, "raman_active": true, "kinetic_energy": "F 70%, Zr 27%", "motion": "bends ZrF₈ groups"}, {"frequency_cm-1": 305, "symmetry": "B1g", "relative_intensity": null, "raman_active": true, "kinetic_energy": "F 99%", "motion": "bends ZrF₈ groups"}, {"frequency_cm-1": 320, "symmetry": "Ag", "relative_intensity": null, "raman_active": true, "kinetic_energy": "F 92%", "motion": "bends ZrF₈ groups"}, {"frequency_cm-1": 330, "symmetry": "B1g", "relative_intensity": null, "raman_active": true, "kinetic_energy": "F 95%", "motion": "bends ZrF₈ groups"}, {"frequency_cm-1": 341, "symmetry": "B1u (∥ c)", "relative_intensity": 1, "raman_active": false, "kinetic_energy": "F 100%", "motion": "stretches Zr–F antisymmetrically"}, {"frequency_cm-1": 349, "symmetry": "B3u (∥ a)", "relative_intensity": 9, "raman_active": false, "kinetic_energy": "F 99%", "motion": "stretches Zr–F antisymmetrically"}, {"frequency_cm-1": 351, "symmetry": "Ag", "relative_intensity": null, "raman_active": true, "kinetic_energy": "F 96%"}, {"frequency_cm-1": 358, "symmetry": "B3g", "relative_intensity": null, "raman_active": true, "kinetic_energy": "F 99%", "motion": "stretches Zr–F antisymmetrically"}, {"frequency_cm-1": 362, "symmetry": "B2u (∥ b)", "relative_intensity": 6, "raman_active": false, "kinetic_energy": "F 99%", "motion": "bends ZrF₈ groups"}, {"frequency_cm-1": 363, "symmetry": "B2g", "relative_intensity": null, "raman_active": true, "kinetic_energy": "F 100%", "motion": "bends ZrF₈ groups"}, {"frequency_cm-1": 365, "symmetry": "B3u (∥ a)", "relative_intensity": 2, "raman_active": false, "kinetic_energy": "F 98%", "motion": "bends ZrF₈ groups"}, {"frequency_cm-1": 365, "symmetry": "Au", "relative_intensity": null, "raman_active": false, "kinetic_energy": "F 100%", "motion": "bends ZrF₈ groups"}, {"frequency_cm-1": 370, "symmetry": "Ag", "relative_intensity": null, "raman_active": true, "kinetic_energy": "F 94%"}, {"frequency_cm-1": 376, "symmetry": "B1g", "relative_intensity": null, "raman_active": true, "kinetic_energy": "F 94%"}, {"frequency_cm-1": 378, "symmetry": "B2u (∥ b)", "relative_intensity": 12, "raman_active": false, "kinetic_energy": "F 94%", "motion": "stretches Zr–F antisymmetrically"}, {"frequency_cm-1": 412, "symmetry": "B3u (∥ a)", "relative_intensity": 52, "raman_active": false, "kinetic_energy": "F 78%, Zr 21%", "motion": "stretches Zr–F antisymmetrically"}, {"frequency_cm-1": 414, "symmetry": "B2u (∥ b)", "relative_intensity": 28, "raman_active": false, "kinetic_energy": "F 92%", "motion": "stretches Zr–F antisymmetrically"}, {"frequency_cm-1": 416, "symmetry": "B1g", "relative_intensity": null, "raman_active": true, "kinetic_energy": "F 65%, Zr 34%", "motion": "stretches Zr–F antisymmetrically"}, {"frequency_cm-1": 423, "symmetry": "Ag", "relative_intensity": null, "raman_active": true, "kinetic_energy": "F 87%", "motion": "stretches Zr–F"}, {"frequency_cm-1": 438, "symmetry": "B1u (∥ c)", "relative_intensity": 100, "raman_active": false, "kinetic_energy": "F 74%, Zr 26%", "motion": "stretches Zr–F antisymmetrically"}, {"frequency_cm-1": 450, "symmetry": "B3g", "relative_intensity": null, "raman_active": true, "kinetic_energy": "F 71%, Zr 29%", "motion": "stretches Zr–F antisymmetrically"}, {"frequency_cm-1": 539, "symmetry": "Ag", "relative_intensity": null, "raman_active": true, "kinetic_energy": "F 96%", "motion": "stretches Zr–F"}, {"frequency_cm-1": 540, "symmetry": "B2u (∥ b)", "relative_intensity": 7, "raman_active": false, "kinetic_energy": "F 97%", "motion": "stretches Zr–F"}]}, "ground_state": {"method": "r²SCAN", "program": "dft", "energy_above_hull_meV_per_atom": 3, "magnetic_order": "none"}, "notes_on_the_results": {"notes": ["The Born charges, as means over directions and each element's atoms, are 2.68 for Ba, 4.56 for Zr and −1.26 for F. A line's dipole needn't follow from the mean Born charges, since their principal values run from −1.86 to −0.72 for F."]}, "run_times": {"this_property": ["r²SCAN DFPT Γ-point phonons, permittivity and Born charges with their ground state (28 atoms, 24 k-points, further k-points of its own for the field's response): 1.9 min on 16 vCPUs (Intel Xeon)."]}}